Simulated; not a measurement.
{"material": "amorphous Hf₀.₆Ti₀.₄O₂ on 4H-SiC", "family": "amorphous insulators on GaN and silicon carbide", "design": {"channel": "4H-SiC", "host": "Hf", "guest": "Ti", "share": 0.4, "nitrogen": 0}, "what": "one periodic stack of amorphous Hf₀.₆Ti₀.₄O₂ and 4H-SiC(0001), with two interfaces", "formula": "Hf18Ti12C120H24O72Si120", "method": "Quenched from the melt with the learned potential PET-MAD, and partly relaxed in r²SCAN with the channel's inner planes held. The barriers use this stack's line-up, HSE06 edges for the channel, and dielectric-dependent PBE0 edges for the vibrating glass. The channel is two mirrored halves, whose backs are capped with hydrogen and face each other across a gap.", "check_against_measurements": {"summary": "Barriers for holes were compared with 18 photoemission values from three groups, mostly of simple oxides on GaN. A change of insulator within one group's values was 0.63 eV off, against 1.03 eV for predicting no change, but among the metal oxides alone it was hardly better than predicting no change. Barriers for electrons failed the same check (1.6 eV off, no better than no change), and oxynitrides, the interface's own dipole and the other properties are unchecked.", "properties": {"barrier for holes": {"bar": "missed, with an error in a change of 0.63 eV, where 0.5 was allowed and predicting no change gives 1.03", "least_change_taken_as_resolved": "0.65 eV"}}, "failed": {"barrier for electrons": "an error in a change of 1.63 eV, against a bar of 0.50 and 1.60 for predicting no change"}}, "known_limit": "Against 12 measured cases on GaN and SiC, ten of this method's conduction edges were within about 0.8 eV, as often high as low. MgO's was about 3 eV too low, and that of an oxide of Al and Ti 1.5 eV too high. So a change in the barrier for electrons between insulators was no better than predicting none.", "caveats": ["By our own rule, a cell is partly crystallised if its cations' strongest Bragg peak is over half a perfect crystal's. Glassy ones have 0.15 to 0.4 of it, and some lie between.", "The hybrid's gaps of these glasses can miss those of real films by about 2 eV either way. Silica's is 9.9 eV against a measured 8.9 (Afanas'ev and Stesmans, 2000), and MgO's barriers on GaN are 2.3 eV for holes and 0.1 for electrons, against a measured 1.2 and 2.8 (Supardan and colleagues, 2019)."], "against_photoemission": "This very pair wasn't compared. In the check's HfO₂ on 4H-SiC, the insulator's conduction edge over the channel's valence edge is 0.23 eV above one group's measured value, and the barrier for holes is 0.57 eV above one group's measured value. This design may miss by another amount.", "quench_ps": 13.8, "partly_crystallised": false, "strongest_bragg_peak_of_the_cations": 0.299, "barriers_ev": {"electrons": 0.197, "holes": 1.999}, "r2scan_gap_at_one_k_point_ev": 1.808, "largest_force_left_ev_angstrom": 0.062, "structure_from_learned_potential": {"lattice_angstrom": [[9.228, 5.328, 0.0], [-9.228, 5.328, 0.0], [0.0, 0.0, 43.424]], "sites_fractional": [["Si", 0.9985, 0.5011, 0.6305], ["Si", 0.1612, 0.834, 0.6308], ["Si", 0.9933, 0.0001, 0.6315], ["Si", 0.1659, 0.3351, 0.6292], ["Si", 0.3297, 0.6636, 0.6311], ["Si", 0.326, 0.1641, 0.6329], ["Si", 0.4988, 0.5002, 0.631], ["Si", 0.6622, 0.833, 0.6318], ["Si", 0.4921, 0.9979, 0.6322], ["Si", 0.6662, 0.334, 0.6324], ["Si", 0.834, 0.6672, 0.6314], ["Si", 0.8284, 0.1677, 0.6319], ["C", 0.1653, 0.6678, 0.6168], ["C", 0.3288, 0.0003, 0.6171], ["C", 0.1625, 0.1654, 0.6167], ["C", 0.3331, 0.5012, 0.6159], ["C", 0.4958, 0.8324, 0.6174], ["C", 0.4965, 0.3306, 0.6179], ["C", 0.6663, 0.6681, 0.617], ["C", 0.8279, 0.0001, 0.6171], ["C", 0.6607, 0.1651, 0.6175], ["C", 0.8316, 0.4996, 0.6163], ["C", 0.9965, 0.8351, 0.6165], ["C", 0.9971, 0.3335, 0.6164], ["Si", 0.1666, 0.667, 0.5732], ["Si", 0.3328, 0.0004, 0.5735], ["Si", 0.1661, 0.1661, 0.5733], ["Si", 0.3337, 0.5005, 0.5728], ["Si", 0.4993, 0.8332, 0.5735], ["Si", 0.4993, 0.3324, 0.5738], ["Si", 0.6669, 0.6672, 0.5735], ["Si", 0.8323, 0.9999, 0.5735], ["Si", 0.6654, 0.1664, 0.5737], ["Si", 0.8328, 0.4997, 0.5732], ["Si", 0.9993, 0.8337, 0.5732], ["Si", 0.9991, 0.3332, 0.5731], ["C", 0.1667, 0.5, 0.5587], ["C", 0.3333, 0.8333, 0.5587], ["C", 0.1667, 1.0, 0.5587], ["C", 0.3333, 0.3333, 0.5587], ["C", 0.5, 0.6667, 0.5587], ["C", 0.5, 0.1667, 0.5587], ["C", 0.6667, 0.5, 0.5587], ["C", 0.8333, 0.8333, 0.5587], ["C", 0.6667, 1.0, 0.5587], ["C", 0.8333, 0.3333, 0.5587], ["C", 0.0, 0.6667, 0.5587], ["C", 0.0, 0.1667, 0.5587], ["Si", 0.1667, 0.5, 0.5151], ["Si", 0.3333, 0.8333, 0.5151], ["Si", 0.1667, 1.0, 0.5151], ["Si", 0.3333, 0.3333, 0.5151], ["Si", 0.5, 0.6667, 0.5151], ["Si", 0.5, 0.1667, 0.5151], ["Si", 0.6667, 0.5, 0.5151], ["Si", 0.8333, 0.8333, 0.5151], ["Si", 0.6667, 1.0, 0.5151], ["Si", 0.8333, 0.3333, 0.5151], ["Si", 0.0, 0.6667, 0.5151], ["Si", 0.0, 0.1667, 0.5151], ["C", 0.1667, 0.6667, 0.5006], ["C", 0.3333, 0.0, 0.5006], ["C", 0.1667, 0.1667, 0.5006], ["C", 0.3333, 0.5, 0.5006], ["C", 0.5, 0.8333, 0.5006], ["C", 0.5, 0.3333, 0.5006], ["C", 0.6667, 0.6667, 0.5006], ["C", 0.8333, 0.0, 0.5006], ["C", 0.6667, 0.1667, 0.5006], ["C", 0.8333, 0.5, 0.5006], ["C", 0.0, 0.8333, 0.5006], ["C", 0.0, 0.3333, 0.5006], ["Si", 0.1667, 0.6667, 0.4571], ["Si", 0.3333, 0.0, 0.4571], ["Si", 0.1667, 0.1667, 0.4571], ["Si", 0.3333, 0.5, 0.4571], ["Si", 0.5, 0.8333, 0.4571], ["Si", 0.5, 0.3333, 0.4571], ["Si", 0.6667, 0.6667, 0.4571], ["Si", 0.8333, 0.0, 0.4571], ["Si", 0.6667, 0.1667, 0.4571], ["Si", 0.8333, 0.5, 0.4571], ["Si", 0.0, 0.8333, 0.4571], ["Si", 0.0, 0.3333, 0.4571], ["C", 1.0, 0.5, 0.4428], ["C", 0.1667, 0.8333, 0.4428], ["C", 0.0, 0.0, 0.4428], ["C", 0.1667, 0.3333, 0.4428], ["C", 0.3333, 0.6667, 0.4428], ["C", 0.3333, 0.1667, 0.4428], ["C", 0.5, 0.5, 0.4428], ["C", 0.6667, 0.8333, 0.4428], ["C", 0.5, 1.0, 0.4428], ["C", 0.6667, 0.3333, 0.4428], ["C", 0.8333, 0.6667, 0.4428], ["C", 0.8333, 0.1667, 0.4428], ["Si", 1.0, 0.5, 0.3992], ["Si", 0.1667, 0.8333, 0.3992], ["Si", 0.0, 0.0, 0.3992], ["Si", 0.1667, 0.3333, 0.3992], ["Si", 0.3333, 0.6667, 0.3992], ["Si", 0.3333, 0.1667, 0.3992], ["Si", 0.5, 0.5, 0.3992], ["Si", 0.6667, 0.8333, 0.3992], ["Si", 0.5, 1.0, 0.3992], ["Si", 0.6667, 0.3333, 0.3992], ["Si", 0.8333, 0.6667, 0.3992], ["Si", 0.8333, 0.1667, 0.3992], ["C", 0.1667, 0.6667, 0.3846], ["C", 0.3333, 0.0, 0.3846], ["C", 0.1667, 0.1667, 0.3846], ["C", 0.3333, 0.5, 0.3846], ["C", 0.5, 0.8333, 0.3846], ["C", 0.5, 0.3333, 0.3846], ["C", 0.6667, 0.6667, 0.3846], ["C", 0.8333, 0.0, 0.3846], ["C", 0.6667, 0.1667, 0.3846], ["C", 0.8333, 0.5, 0.3846], ["C", 0.0, 0.8333, 0.3846], ["C", 0.0, 0.3333, 0.3846], ["H", 0.1667, 0.6667, 0.36], ["H", 0.3333, 0.0, 0.36], ["H", 0.1667, 0.1667, 0.36], ["H", 0.3333, 0.5, 0.36], ["H", 0.5, 0.8333, 0.36], ["H", 0.5, 0.3333, 0.36], ["H", 0.6667, 0.6667, 0.36], ["H", 0.8333, 0.0, 0.36], ["H", 0.6667, 0.1667, 0.36], ["H", 0.8333, 0.5, 0.36], ["H", 0.0, 0.8333, 0.36], ["H", 0.0, 0.3333, 0.36], ["Si", 0.0046, 0.5073, 0.9995], ["Si", 0.1679, 0.8419, 0.9984], ["Si", 0.9997, 0.0016, 0.9987], ["Si", 0.1693, 0.3347, 0.0033], ["Si", 0.3396, 0.675, 0.999], ["Si", 0.3324, 0.1687, 0.9996], ["Si", 0.5007, 0.5024, 0.0001], ["Si", 0.6713, 0.8376, 0.0017], ["Si", 0.504, 0.008, 0.001], ["Si", 0.6678, 0.3363, 0.9992], ["Si", 0.8336, 0.673, 0.9988], ["Si", 0.8384, 0.1732, 0.9995], ["C", 0.171, 0.6745, 0.0128], ["C", 0.3354, 0.0046, 0.0141], ["C", 0.1662, 0.1658, 0.015], ["C", 0.3355, 0.5055, 0.0145], ["C", 0.5044, 0.8396, 0.0147], ["C", 0.5004, 0.3348, 0.014], ["C", 0.6671, 0.6686, 0.0145], ["C", 0.8367, 0.0054, 0.0142], ["C", 0.6716, 0.1726, 0.0142], ["C", 0.8351, 0.5051, 0.0127], ["C", 0.0001, 0.8364, 0.014], ["C", 0.0029, 0.3391, 0.0149], ["Si", 0.1675, 0.6683, 0.0572], ["Si", 0.3333, 0.0007, 0.0578], ["Si", 0.1663, 0.1656, 0.0583], ["Si", 0.3339, 0.5015, 0.0581], ["Si", 0.5006, 0.8343, 0.0581], ["Si", 0.4999, 0.3332, 0.0577], ["Si", 0.6668, 0.6668, 0.0581], ["Si", 0.8343, 0.0012, 0.0579], ["Si", 0.6677, 0.1678, 0.0579], ["Si", 0.8336, 0.5011, 0.0573], ["Si", 1.0, 0.8337, 0.0576], ["Si", 0.0, 0.3343, 0.0582], ["C", 0.1667, 0.5, 0.0724], ["C", 0.3333, 0.8333, 0.0724], ["C", 0.1667, 1.0, 0.0724], ["C", 0.3333, 0.3333, 0.0724], ["C", 0.5, 0.6667, 0.0724], ["C", 0.5, 0.1667, 0.0724], ["C", 0.6667, 0.5, 0.0724], ["C", 0.8333, 0.8333, 0.0724], ["C", 0.6667, 1.0, 0.0724], ["C", 0.8333, 0.3333, 0.0724], ["C", 0.0, 0.6667, 0.0724], ["C", 0.0, 0.1667, 0.0724], ["Si", 0.1667, 0.5, 0.116], ["Si", 0.3333, 0.8333, 0.116], ["Si", 0.1667, 1.0, 0.116], ["Si", 0.3333, 0.3333, 0.116], ["Si", 0.5, 0.6667, 0.116], ["Si", 0.5, 0.1667, 0.116], ["Si", 0.6667, 0.5, 0.116], ["Si", 0.8333, 0.8333, 0.116], ["Si", 0.6667, 1.0, 0.116], ["Si", 0.8333, 0.3333, 0.116], ["Si", 0.0, 0.6667, 0.116], ["Si", 0.0, 0.1667, 0.116], ["C", 0.1667, 0.6667, 0.1305], ["C", 0.3333, 0.0, 0.1305], ["C", 0.1667, 0.1667, 0.1305], ["C", 0.3333, 0.5, 0.1305], ["C", 0.5, 0.8333, 0.1305], ["C", 0.5, 0.3333, 0.1305], ["C", 0.6667, 0.6667, 0.1305], ["C", 0.8333, 0.0, 0.1305], ["C", 0.6667, 0.1667, 0.1305], ["C", 0.8333, 0.5, 0.1305], ["C", 0.0, 0.8333, 0.1305], ["C", 0.0, 0.3333, 0.1305], ["Si", 0.1667, 0.6667, 0.174], ["Si", 0.3333, 0.0, 0.174], ["Si", 0.1667, 0.1667, 0.174], ["Si", 0.3333, 0.5, 0.174], ["Si", 0.5, 0.8333, 0.174], ["Si", 0.5, 0.3333, 0.174], ["Si", 0.6667, 0.6667, 0.174], ["Si", 0.8333, 0.0, 0.174], ["Si", 0.6667, 0.1667, 0.174], ["Si", 0.8333, 0.5, 0.174], ["Si", 0.0, 0.8333, 0.174], ["Si", 0.0, 0.3333, 0.174], ["C", 1.0, 0.5, 0.1883], ["C", 0.1667, 0.8333, 0.1883], ["C", 0.0, 0.0, 0.1883], ["C", 0.1667, 0.3333, 0.1883], ["C", 0.3333, 0.6667, 0.1883], ["C", 0.3333, 0.1667, 0.1883], ["C", 0.5, 0.5, 0.1883], ["C", 0.6667, 0.8333, 0.1883], ["C", 0.5, 1.0, 0.1883], ["C", 0.6667, 0.3333, 0.1883], ["C", 0.8333, 0.6667, 0.1883], ["C", 0.8333, 0.1667, 0.1883], ["Si", 1.0, 0.5, 0.2319], ["Si", 0.1667, 0.8333, 0.2319], ["Si", 0.0, 0.0, 0.2319], ["Si", 0.1667, 0.3333, 0.2319], ["Si", 0.3333, 0.6667, 0.2319], ["Si", 0.3333, 0.1667, 0.2319], ["Si", 0.5, 0.5, 0.2319], ["Si", 0.6667, 0.8333, 0.2319], ["Si", 0.5, 1.0, 0.2319], ["Si", 0.6667, 0.3333, 0.2319], ["Si", 0.8333, 0.6667, 0.2319], ["Si", 0.8333, 0.1667, 0.2319], ["C", 0.1667, 0.6667, 0.2465], ["C", 0.3333, 0.0, 0.2465], ["C", 0.1667, 0.1667, 0.2465], ["C", 0.3333, 0.5, 0.2465], ["C", 0.5, 0.8333, 0.2465], ["C", 0.5, 0.3333, 0.2465], ["C", 0.6667, 0.6667, 0.2465], ["C", 0.8333, 0.0, 0.2465], ["C", 0.6667, 0.1667, 0.2465], ["C", 0.8333, 0.5, 0.2465], ["C", 0.0, 0.8333, 0.2465], ["C", 0.0, 0.3333, 0.2465], ["H", 0.1667, 0.6667, 0.2711], ["H", 0.3333, 0.0, 0.2711], ["H", 0.1667, 0.1667, 0.2711], ["H", 0.3333, 0.5, 0.2711], ["H", 0.5, 0.8333, 0.2711], ["H", 0.5, 0.3333, 0.2711], ["H", 0.6667, 0.6667, 0.2711], ["H", 0.8333, 0.0, 0.2711], ["H", 0.6667, 0.1667, 0.2711], ["H", 0.8333, 0.5, 0.2711], ["H", 0.0, 0.8333, 0.2711], ["H", 0.0, 0.3333, 0.2711], ["O", 0.1328, 0.9441, 0.788], ["Ti", 0.0458, 0.6926, 0.6994], ["Ti", 0.647, 0.3245, 0.9199], ["O", 0.3733, 0.643, 0.8601], ["Hf", 0.6563, 0.5054, 0.6966], ["Hf", 0.5821, 0.7817, 0.8692], ["O", 0.68, 0.8426, 0.9632], ["Hf", 0.7603, 0.0742, 0.8036], ["O", 0.1668, 0.8673, 0.9613], ["O", 0.6487, 0.9672, 0.8459], ["O", 0.156, 0.2171, 0.7779], ["Hf", 0.8675, 0.6171, 0.7588], ["O", 0.7892, 0.4821, 0.9046], ["O", 0.9773, 0.8728, 0.9101], ["O", 0.2307, 0.1702, 0.9045], ["O", 0.824, 0.1802, 0.669], ["O", 0.8999, 0.1787, 0.8387], ["O", 0.503, 0.3672, 0.9031], ["O", 0.0322, 0.3047, 0.7127], ["O", 0.6822, 0.3485, 0.6702], ["Ti", 0.605, 0.2388, 0.7607], ["O", 0.4888, 0.4904, 0.9627], ["O", 0.7779, 0.6982, 0.7851], ["O", 0.2871, 0.3757, 0.7186], ["O", 0.2058, 0.5059, 0.7805], ["O", 0.3571, 0.6436, 0.728], ["O", 0.4689, 0.9816, 0.6699], ["O", 0.6685, 0.6945, 0.9029], ["O", 0.8417, 0.6639, 0.6689], ["Hf", 0.5275, 0.8683, 0.94], ["O", 0.5826, 0.0971, 0.791], ["O", 0.9684, 0.3073, 0.8957], ["Hf", 0.3669, 0.3309, 0.757], ["O", 0.4719, 0.4914, 0.7869], ["O", 0.8252, 0.6924, 0.9611], ["O", 0.9913, 0.9917, 0.9605], ["O", 0.947, 0.0153, 0.7277], ["O", 0.8435, 0.5166, 0.7164], ["Hf", 0.3524, 0.2582, 0.8629], ["O", 0.6509, 0.8349, 0.67], ["Ti", 0.1562, 0.9841, 0.93], ["O", 0.4508, 0.8427, 0.8979], ["O", 0.2344, 0.8271, 0.8374], ["O", 0.858, 0.6077, 0.8439], ["O", 0.1479, 0.8324, 0.6683], ["O", 0.2784, 0.8337, 0.7155], ["O", 0.8584, 0.1896, 0.9616], ["O", 0.1255, 0.6352, 0.8819], ["O", 0.5115, 0.014, 0.963], ["O", 0.7425, 0.2471, 0.7362], ["Hf", 0.0794, 0.3262, 0.8049], ["O", 0.3035, 0.1491, 0.6708], ["O", 0.6523, 0.6817, 0.8415], ["Ti", 0.8224, 0.8218, 0.9337], ["O", 0.2223, 0.1009, 0.7283], ["O", 0.2192, 0.3291, 0.8465], ["Hf", 0.6989, 0.5579, 0.8739], ["O", 0.7219, 0.6953, 0.7207], ["Ti", 0.6369, 0.5466, 0.8064], ["Hf", 0.8666, 0.3359, 0.7005], ["O", 0.2386, 0.4418, 0.9144], ["Hf", 0.3387, 0.3434, 0.9351], ["O", 0.5093, 0.5031, 0.6681], ["Hf", 0.4615, 0.8267, 0.7005], ["Ti", 0.7756, 0.8743, 0.7072], ["O", 0.17, 0.3233, 0.9652], ["Hf", 0.7867, 0.1281, 0.8793], ["O", 0.3295, 0.8234, 0.7796], ["O", 0.0627, 0.469, 0.8346], ["Hf", 0.1168, 0.1698, 0.6995], ["O", 0.3668, 0.6982, 0.9615], ["O", 0.8977, 0.2578, 0.784], ["O", 0.0061, 0.5073, 0.6684], ["O", 0.5508, 0.4096, 0.8447], ["O", 0.6509, 0.1841, 0.897], ["O", 0.0124, 0.7817, 0.7297], ["O", 0.8792, 0.9882, 0.7891], ["Ti", 0.2124, 0.4862, 0.7024], ["O", 0.7058, 0.4294, 0.7824], ["Ti", 0.279, 0.8128, 0.8785], ["Ti", 0.3252, 0.0259, 0.7047], ["O", 0.4094, 0.19, 0.7784], ["Hf", 0.1858, 0.4762, 0.8719], ["Ti", 0.2286, 0.6589, 0.7589], ["Ti", 0.0371, 0.0201, 0.768], ["O", 0.6617, 0.3293, 0.9615], ["O", 0.9826, 0.0072, 0.6693], ["O", 0.4756, 0.1003, 0.7272], ["O", 0.1776, 0.3425, 0.6665], ["O", 0.3453, 0.1027, 0.841], ["O", 0.2523, 0.9319, 0.9027], ["Hf", 0.0443, 0.6421, 0.8293], ["O", 0.0132, 0.5044, 0.9615], ["O", 0.095, 0.5619, 0.7225], ["O", 0.7286, 0.9539, 0.9061], ["O", 0.3155, 0.1687, 0.9613], ["Hf", 0.336, 0.9986, 0.8011], ["O", 0.6439, 0.9076, 0.725], ["Hf", 0.026, 0.352, 0.9397], ["O", 0.3285, 0.6529, 0.6696], ["O", 0.5462, 0.3753, 0.732], ["O", 0.0329, 0.63, 0.7832]]}, "structure_after_r2scan": {"lattice_angstrom": [[9.228, 5.328, 0.0], [-9.228, 5.328, 0.0], [0.0, 0.0, 43.424]], "sites_fractional": [["Si", 0.9997, 0.4999, 0.6308], ["Si", 0.1609, 0.832, 0.6318], ["Si", 0.9938, 0.9993, 0.6309], ["Si", 0.1679, 0.3334, 0.6293], ["Si", 0.3299, 0.6615, 0.6311], ["Si", 0.3276, 0.1627, 0.632], ["Si", 0.5, 0.4993, 0.6314], ["Si", 0.662, 0.8317, 0.6312], ["Si", 0.4933, 0.9959, 0.6315], ["Si", 0.6678, 0.3344, 0.6327], ["Si", 0.8329, 0.6672, 0.6309], ["Si", 0.8288, 0.166, 0.6317], ["C", 0.1657, 0.6669, 0.6173], ["C", 0.329, 0.9979, 0.6172], ["C", 0.1635, 0.1643, 0.6165], ["C", 0.334, 0.4998, 0.6161], ["C", 0.4956, 0.8307, 0.6171], ["C", 0.4978, 0.3303, 0.6181], ["C", 0.6653, 0.6669, 0.6167], ["C", 0.8281, 0.9991, 0.617], ["C", 0.6617, 0.1647, 0.6178], ["C", 0.8328, 0.4994, 0.6167], ["C", 0.9977, 0.8344, 0.6167], ["C", 0.9984, 0.332, 0.6168], ["Si", 0.1666, 0.6669, 0.5734], ["Si", 0.3325, 0.9996, 0.5735], ["Si", 0.1662, 0.1659, 0.5731], ["Si", 0.3339, 0.5004, 0.5729], ["Si", 0.4991, 0.8327, 0.5733], ["Si", 0.4997, 0.3324, 0.5739], ["Si", 0.6665, 0.6668, 0.5733], ["Si", 0.8322, 0.9998, 0.5733], ["Si", 0.6655, 0.1664, 0.5737], ["Si", 0.833, 0.4996, 0.5733], ["Si", 0.9997, 0.8336, 0.5733], ["Si", 0.9994, 0.3329, 0.5732], ["C", 0.1667, 0.5, 0.5587], ["C", 0.3333, 0.8333, 0.5587], ["C", 0.1667, 1.0, 0.5587], ["C", 0.3333, 0.3333, 0.5587], ["C", 0.5, 0.6667, 0.5587], ["C", 0.5, 0.1667, 0.5587], ["C", 0.6667, 0.5, 0.5587], ["C", 0.8333, 0.8333, 0.5587], ["C", 0.6667, 1.0, 0.5587], ["C", 0.8333, 0.3333, 0.5587], ["C", 0.0, 0.6667, 0.5587], ["C", 0.0, 0.1667, 0.5587], ["Si", 0.1667, 0.5, 0.5151], ["Si", 0.3333, 0.8333, 0.5151], ["Si", 0.1667, 1.0, 0.5151], ["Si", 0.3333, 0.3333, 0.5151], ["Si", 0.5, 0.6667, 0.5151], ["Si", 0.5, 0.1667, 0.5151], ["Si", 0.6667, 0.5, 0.5151], ["Si", 0.8333, 0.8333, 0.5151], ["Si", 0.6667, 1.0, 0.5151], ["Si", 0.8333, 0.3333, 0.5151], ["Si", 0.0, 0.6667, 0.5151], ["Si", 0.0, 0.1667, 0.5151], ["C", 0.1667, 0.6667, 0.5006], ["C", 0.3333, 0.0, 0.5006], ["C", 0.1667, 0.1667, 0.5006], ["C", 0.3333, 0.5, 0.5006], ["C", 0.5, 0.8333, 0.5006], ["C", 0.5, 0.3333, 0.5006], ["C", 0.6667, 0.6667, 0.5006], ["C", 0.8333, 0.0, 0.5006], ["C", 0.6667, 0.1667, 0.5006], ["C", 0.8333, 0.5, 0.5006], ["C", 0.0, 0.8333, 0.5006], ["C", 0.0, 0.3333, 0.5006], ["Si", 0.1667, 0.6667, 0.4571], ["Si", 0.3333, 0.0, 0.4571], ["Si", 0.1667, 0.1667, 0.4571], ["Si", 0.3333, 0.5, 0.4571], ["Si", 0.5, 0.8333, 0.4571], ["Si", 0.5, 0.3333, 0.4571], ["Si", 0.6667, 0.6667, 0.4571], ["Si", 0.8333, 0.0, 0.4571], ["Si", 0.6667, 0.1667, 0.4571], ["Si", 0.8333, 0.5, 0.4571], ["Si", 0.0, 0.8333, 0.4571], ["Si", 0.0, 0.3333, 0.4571], ["C", 1.0, 0.5, 0.4428], ["C", 0.1667, 0.8333, 0.4428], ["C", 0.0, 0.0, 0.4428], ["C", 0.1667, 0.3333, 0.4428], ["C", 0.3333, 0.6667, 0.4428], ["C", 0.3333, 0.1667, 0.4428], ["C", 0.5, 0.5, 0.4428], ["C", 0.6667, 0.8333, 0.4428], ["C", 0.5, 1.0, 0.4428], ["C", 0.6667, 0.3333, 0.4428], ["C", 0.8333, 0.6667, 0.4428], ["C", 0.8333, 0.1667, 0.4428], ["Si", 1.0, 0.5, 0.3992], ["Si", 0.1667, 0.8333, 0.3992], ["Si", 0.0, 0.0, 0.3992], ["Si", 0.1667, 0.3333, 0.3992], ["Si", 0.3333, 0.6667, 0.3992], ["Si", 0.3333, 0.1667, 0.3992], ["Si", 0.5, 0.5, 0.3992], ["Si", 0.6667, 0.8333, 0.3992], ["Si", 0.5, 1.0, 0.3992], ["Si", 0.6667, 0.3333, 0.3992], ["Si", 0.8333, 0.6667, 0.3992], ["Si", 0.8333, 0.1667, 0.3992], ["C", 0.1667, 0.6667, 0.3846], ["C", 0.3333, 0.0, 0.3846], ["C", 0.1667, 0.1667, 0.3846], ["C", 0.3333, 0.5, 0.3846], ["C", 0.5, 0.8333, 0.3846], ["C", 0.5, 0.3333, 0.3846], ["C", 0.6667, 0.6667, 0.3846], ["C", 0.8333, 0.0, 0.3846], ["C", 0.6667, 0.1667, 0.3846], ["C", 0.8333, 0.5, 0.3846], ["C", 0.0, 0.8333, 0.3846], ["C", 0.0, 0.3333, 0.3846], ["H", 0.1667, 0.6667, 0.36], ["H", 0.3333, 0.0, 0.36], ["H", 0.1667, 0.1667, 0.36], ["H", 0.3333, 0.5, 0.36], ["H", 0.5, 0.8333, 0.36], ["H", 0.5, 0.3333, 0.36], ["H", 0.6667, 0.6667, 0.36], ["H", 0.8333, 0.0, 0.36], ["H", 0.6667, 0.1667, 0.36], ["H", 0.8333, 0.5, 0.36], ["H", 0.0, 0.8333, 0.36], ["H", 0.0, 0.3333, 0.36], ["Si", 0.0057, 0.5019, 0.9988], ["Si", 0.1673, 0.8355, 0.9995], ["Si", 0.9999, 0.9965, 0.9983], ["Si", 0.1685, 0.3304, 0.0027], ["Si", 0.3421, 0.6753, 0.9977], ["Si", 0.3317, 0.163, 0.0008], ["Si", 0.4993, 0.4975, 0.9997], ["Si", 0.6701, 0.8338, 0.0008], ["Si", 0.504, 0.0046, 0.0006], ["Si", 0.6673, 0.3321, 0.0], ["Si", 0.8331, 0.6673, 0.9995], ["Si", 0.8382, 0.1694, 0.9993], ["C", 0.1712, 0.6696, 0.0127], ["C", 0.3353, 0.9997, 0.0145], ["C", 0.1657, 0.1623, 0.0151], ["C", 0.335, 0.5032, 0.0136], ["C", 0.5052, 0.8375, 0.0146], ["C", 0.5001, 0.3315, 0.0143], ["C", 0.666, 0.665, 0.0142], ["C", 0.8365, 0.0013, 0.0136], ["C", 0.6713, 0.1688, 0.0144], ["C", 0.8361, 0.5009, 0.0127], ["C", 0.9997, 0.8322, 0.0143], ["C", 0.0027, 0.3347, 0.0148], ["Si", 0.1677, 0.6671, 0.0571], ["Si", 0.3336, 0.9998, 0.058], ["Si", 0.1658, 0.1649, 0.0582], ["Si", 0.3338, 0.5014, 0.0576], ["Si", 0.5007, 0.8339, 0.0579], ["Si", 0.4998, 0.3328, 0.0579], ["Si", 0.6662, 0.6661, 0.0578], ["Si", 0.8342, 0.0005, 0.0576], ["Si", 0.6677, 0.1669, 0.0579], ["Si", 0.8341, 0.5004, 0.0573], ["Si", 0.9997, 0.8332, 0.0577], ["Si", 0.0001, 0.3336, 0.0581], ["C", 0.1667, 0.5, 0.0724], ["C", 0.3333, 0.8333, 0.0724], ["C", 0.1667, 1.0, 0.0724], ["C", 0.3333, 0.3333, 0.0724], ["C", 0.5, 0.6667, 0.0724], ["C", 0.5, 0.1667, 0.0724], ["C", 0.6667, 0.5, 0.0724], ["C", 0.8333, 0.8333, 0.0724], ["C", 0.6667, 1.0, 0.0724], ["C", 0.8333, 0.3333, 0.0724], ["C", 0.0, 0.6667, 0.0724], ["C", 0.0, 0.1667, 0.0724], ["Si", 0.1667, 0.5, 0.116], ["Si", 0.3333, 0.8333, 0.116], ["Si", 0.1667, 1.0, 0.116], ["Si", 0.3333, 0.3333, 0.116], ["Si", 0.5, 0.6667, 0.116], ["Si", 0.5, 0.1667, 0.116], ["Si", 0.6667, 0.5, 0.116], ["Si", 0.8333, 0.8333, 0.116], ["Si", 0.6667, 1.0, 0.116], ["Si", 0.8333, 0.3333, 0.116], ["Si", 0.0, 0.6667, 0.116], ["Si", 0.0, 0.1667, 0.116], ["C", 0.1667, 0.6667, 0.1305], ["C", 0.3333, 0.0, 0.1305], ["C", 0.1667, 0.1667, 0.1305], ["C", 0.3333, 0.5, 0.1305], ["C", 0.5, 0.8333, 0.1305], ["C", 0.5, 0.3333, 0.1305], ["C", 0.6667, 0.6667, 0.1305], ["C", 0.8333, 0.0, 0.1305], ["C", 0.6667, 0.1667, 0.1305], ["C", 0.8333, 0.5, 0.1305], ["C", 0.0, 0.8333, 0.1305], ["C", 0.0, 0.3333, 0.1305], ["Si", 0.1667, 0.6667, 0.174], ["Si", 0.3333, 0.0, 0.174], ["Si", 0.1667, 0.1667, 0.174], ["Si", 0.3333, 0.5, 0.174], ["Si", 0.5, 0.8333, 0.174], ["Si", 0.5, 0.3333, 0.174], ["Si", 0.6667, 0.6667, 0.174], ["Si", 0.8333, 0.0, 0.174], ["Si", 0.6667, 0.1667, 0.174], ["Si", 0.8333, 0.5, 0.174], ["Si", 0.0, 0.8333, 0.174], ["Si", 0.0, 0.3333, 0.174], ["C", 1.0, 0.5, 0.1883], ["C", 0.1667, 0.8333, 0.1883], ["C", 0.0, 0.0, 0.1883], ["C", 0.1667, 0.3333, 0.1883], ["C", 0.3333, 0.6667, 0.1883], ["C", 0.3333, 0.1667, 0.1883], ["C", 0.5, 0.5, 0.1883], ["C", 0.6667, 0.8333, 0.1883], ["C", 0.5, 1.0, 0.1883], ["C", 0.6667, 0.3333, 0.1883], ["C", 0.8333, 0.6667, 0.1883], ["C", 0.8333, 0.1667, 0.1883], ["Si", 1.0, 0.5, 0.2319], ["Si", 0.1667, 0.8333, 0.2319], ["Si", 0.0, 0.0, 0.2319], ["Si", 0.1667, 0.3333, 0.2319], ["Si", 0.3333, 0.6667, 0.2319], ["Si", 0.3333, 0.1667, 0.2319], ["Si", 0.5, 0.5, 0.2319], ["Si", 0.6667, 0.8333, 0.2319], ["Si", 0.5, 1.0, 0.2319], ["Si", 0.6667, 0.3333, 0.2319], ["Si", 0.8333, 0.6667, 0.2319], ["Si", 0.8333, 0.1667, 0.2319], ["C", 0.1667, 0.6667, 0.2465], ["C", 0.3333, 0.0, 0.2465], ["C", 0.1667, 0.1667, 0.2465], ["C", 0.3333, 0.5, 0.2465], ["C", 0.5, 0.8333, 0.2465], ["C", 0.5, 0.3333, 0.2465], ["C", 0.6667, 0.6667, 0.2465], ["C", 0.8333, 0.0, 0.2465], ["C", 0.6667, 0.1667, 0.2465], ["C", 0.8333, 0.5, 0.2465], ["C", 0.0, 0.8333, 0.2465], ["C", 0.0, 0.3333, 0.2465], ["H", 0.1667, 0.6667, 0.2711], ["H", 0.3333, 0.0, 0.2711], ["H", 0.1667, 0.1667, 0.2711], ["H", 0.3333, 0.5, 0.2711], ["H", 0.5, 0.8333, 0.2711], ["H", 0.5, 0.3333, 0.2711], ["H", 0.6667, 0.6667, 0.2711], ["H", 0.8333, 0.0, 0.2711], ["H", 0.6667, 0.1667, 0.2711], ["H", 0.8333, 0.5, 0.2711], ["H", 0.0, 0.8333, 0.2711], ["H", 0.0, 0.3333, 0.2711], ["O", 0.1466, 0.9073, 0.7897], ["Ti", 0.0641, 0.7068, 0.7047], ["Ti", 0.6324, 0.2584, 0.9233], ["O", 0.388, 0.5754, 0.8602], ["Hf", 0.6678, 0.5203, 0.6971], ["Hf", 0.5872, 0.7289, 0.8697], ["O", 0.6776, 0.8375, 0.9621], ["Hf", 0.7695, 0.0093, 0.8027], ["O", 0.1645, 0.8518, 0.9623], ["O", 0.6529, 0.9145, 0.8456], ["O", 0.1612, 0.1649, 0.7768], ["Hf", 0.8426, 0.5061, 0.7618], ["O", 0.78, 0.3997, 0.9043], ["O", 0.9779, 0.8476, 0.9108], ["O", 0.2294, 0.1389, 0.9055], ["O", 0.8233, 0.1764, 0.6692], ["O", 0.9063, 0.1221, 0.8378], ["O", 0.502, 0.3168, 0.9062], ["O", 0.038, 0.3053, 0.711], ["O", 0.6874, 0.3506, 0.6709], ["Ti", 0.6095, 0.1837, 0.7638], ["O", 0.4841, 0.4785, 0.9623], ["O", 0.7655, 0.6167, 0.7828], ["O", 0.2892, 0.3595, 0.7207], ["O", 0.2051, 0.4533, 0.7788], ["O", 0.3654, 0.6338, 0.728], ["O", 0.4713, 0.9765, 0.6695], ["O", 0.6788, 0.6508, 0.9034], ["O", 0.835, 0.668, 0.6681], ["Hf", 0.5391, 0.8777, 0.9369], ["O", 0.5932, 0.0388, 0.7893], ["O", 0.9642, 0.2592, 0.8948], ["Hf", 0.3755, 0.2923, 0.7552], ["O", 0.457, 0.4268, 0.7914], ["O", 0.8233, 0.679, 0.9617], ["O", 0.9936, 0.9804, 0.96], ["O", 0.9657, 0.0139, 0.7267], ["O", 0.8626, 0.5348, 0.7148], ["Hf", 0.355, 0.2129, 0.8644], ["O", 0.6496, 0.8349, 0.6694], ["Ti", 0.1516, 0.9621, 0.931], ["O", 0.4489, 0.7926, 0.896], ["O", 0.2383, 0.7868, 0.8397], ["O", 0.8735, 0.5629, 0.8484], ["O", 0.1502, 0.8303, 0.6698], ["O", 0.2974, 0.8423, 0.7158], ["O", 0.8569, 0.1843, 0.9613], ["O", 0.1346, 0.589, 0.8815], ["O", 0.5139, 0.0146, 0.9626], ["O", 0.7853, 0.2988, 0.742], ["Hf", 0.0853, 0.2702, 0.8035], ["O", 0.307, 0.1451, 0.6701], ["O", 0.664, 0.6328, 0.8424], ["Ti", 0.82, 0.8018, 0.9332], ["O", 0.2482, 0.0934, 0.7262], ["O", 0.2193, 0.274, 0.8459], ["Hf", 0.709, 0.5079, 0.8767], ["O", 0.7212, 0.7105, 0.7185], ["Ti", 0.6278, 0.4906, 0.8087], ["Hf", 0.8701, 0.3386, 0.6984], ["O", 0.2345, 0.4097, 0.914], ["Hf", 0.3407, 0.3226, 0.9358], ["O", 0.5127, 0.502, 0.6689], ["Hf", 0.4703, 0.8179, 0.7004], ["Ti", 0.7882, 0.8874, 0.7053], ["O", 0.1655, 0.3117, 0.9648], ["Hf", 0.7887, 0.0814, 0.8784], ["O", 0.3289, 0.7744, 0.7833], ["O", 0.0697, 0.4208, 0.833], ["Hf", 0.1305, 0.162, 0.699], ["O", 0.3767, 0.7095, 0.9606], ["O", 0.9002, 0.1914, 0.7827], ["O", 0.0086, 0.5015, 0.6689], ["O", 0.557, 0.3627, 0.8487], ["O", 0.6358, 0.0985, 0.9048], ["O", 0.031, 0.7965, 0.7342], ["O", 0.8828, 0.9207, 0.7861], ["Ti", 0.2193, 0.4741, 0.7021], ["O", 0.6898, 0.3548, 0.7913], ["Ti", 0.2763, 0.7769, 0.8813], ["Ti", 0.3559, 0.0288, 0.7018], ["O", 0.4218, 0.1437, 0.777], ["Hf", 0.1909, 0.4267, 0.87], ["Ti", 0.2289, 0.6146, 0.7612], ["Ti", 0.0428, 0.9605, 0.7643], ["O", 0.6588, 0.3217, 0.9624], ["O", 0.984, 0.0083, 0.6688], ["O", 0.5154, 0.1058, 0.7242], ["O", 0.1882, 0.3383, 0.6667], ["O", 0.3589, 0.0628, 0.8426], ["O", 0.253, 0.8978, 0.9051], ["Hf", 0.0537, 0.5968, 0.8308], ["O", 0.0178, 0.4935, 0.9611], ["O", 0.1072, 0.5632, 0.7241], ["O", 0.7391, 0.912, 0.9052], ["O", 0.3139, 0.1543, 0.9626], ["Hf", 0.3397, 0.9545, 0.8026], ["O", 0.6561, 0.9213, 0.724], ["Hf", 0.0252, 0.3396, 0.9379], ["O", 0.3297, 0.6482, 0.6698], ["O", 0.5716, 0.3903, 0.7345], ["O", 0.0295, 0.5765, 0.7848]]}, "definitions": "The barrier for holes is the channel's valence edge less the insulator's, and that for electrons is the insulator's conduction edge less the channel's. By our own rule, the glass's valence edge passes over one filled level for every 20 anions, which in oxides usually puts it 0.2 to 0.7 eV under the highest, and with nitrogen can put it further. Its conduction edge passes over up to as many empty levels that are spread over fewer than ten atoms.", "run_times": ["r²SCAN and HSE06 on the channel's crystal (8 atoms): 8 s on 16 vCPUs (Intel Xeon).", "melt, quench and vibrations of the glass with PET-MAD, 6 runs (105 atoms): 1,919 to 3,175 s each on 4 vCPUs (AMD EPYC).", "r²SCAN relaxation of the glass in the DFT code, 6 runs (105 atoms): 136 to 359 s each on 16 vCPUs (AMD EPYC).", "levels of the glass in the DFT code, once with HSE06 and twice with dielectric-dependent PBE0, 6 runs (105 atoms): 445 to 846 s each on 16 vCPUs (AMD EPYC, Intel Xeon).", "melt and quench of the insulator on the channel with PET-MAD, 10 runs (270 atoms): 903 to 2,953 s each on 16 vCPUs (AMD EPYC, Intel Xeon).", "r²SCAN relaxation of the stack in the DFT code, 10 runs (366 atoms): 216 to 554 s each on 16 vCPUs (AMD EPYC, Intel Xeon)."]}